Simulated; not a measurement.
{"formula": "CsRbTeSe3", "space_group": "C2/m", "property": "relaxed structure and formation energy", "method": {"name": "r²SCAN+rVV10", "program": "dft"}, "notes": ["The values with spin–orbit coupling rest on a further run, with no atom moved. All the others leave it out.", "The hull is built from a list of measured and predicted phases of these elements, in the same method. Most of those were relaxed by a learned potential and then loosely by DFT, which in a few left the potential's cell as it was.", "A label such as Se1 counts that element's sites, in the structure's order.", "The formation energy is relative to bcc Cs, bcc Rb, trigonal Te and trigonal Se.", "Our list of phases has no other structure of this formula, so none was compared.", "The gap in r²SCAN+rVV10 is typically 20 to 30% too narrow, by our tests."], "structure": {"cell": {"a": 10.905, "b": 8.445, "c": 11.093, "beta": 107.11}, "sites": [["Cs", "4i", 0.1846, 0, 0.5905], ["Rb", "4g", 0, 0.2457, 0], ["Te", "4i", 0.3921, 0, 0.2914], ["Se", "4i", 0.2732, 0, 0.0625], ["Se", "8j", 0.0362, 0.2634, 0.3154]], "relaxed_in": "r²SCAN+rVV10", "before_relaxation": {"source": "a calculated one from the Alexandria database", "space_group": "C2/m", "cell": {"a": 11.139, "b": 8.718, "c": 11.632, "beta": 107.81}, "sites": [["Cs", "4i", 0.1861, 0, 0.599], ["Rb", "4g", 0, 0.2446, 0], ["Te", "4i", 0.3931, 0, 0.2826], ["Se", "4i", 0.2773, 0, 0.0593], ["Se", "8j", 0.0347, 0.2671, 0.31]]}}, "values": {"formation_energy_eV_per_atom": -0.82, "energy_above_hull_meV_per_atom": 51, "cohesive_energy_eV_per_atom": 2.86, "band_gap_eV": 1.73, "gap_is_direct": false, "least_direct_gap_eV": 1.77, "density_g_per_cm3": 3.97, "volume_Å3_per_atom": 40.68, "magnetic_order": "none", "formation_energy_with_spin_orbit_eV_per_atom": -0.817, "band_gap_with_spin_orbit_eV": 1.71, "least_direct_gap_with_spin_orbit_eV": 1.75, "dimensions_of_bonding": 3, "is_polar": false, "nearest_neighbours_Å": {"Te–Se": 2.49, "Rb–Se": 3.41, "Cs–Se": 3.53}, "neighbours": {"Cs": "6 Se (2 at 3.53, 2 at 3.65 and 2 at 3.74 Å), 1 Cs at 3.94 Å and 4 Te (1 at 4.41, 1 at 4.53 and 2 at 4.57 Å)", "Rb": "6 Se (2 at 3.41, 2 at 3.50 and 2 at 3.53 Å)", "Te": "3 Se (1 at 2.49 and 2 at 2.51 Å) and 4 Cs (1 at 4.41, 1 at 4.53 and 2 at 4.57 Å)", "Se1": "1 Te at 2.49 Å and 4 Rb (2 at 3.50 and 2 at 3.53 Å)", "Se2": "1 Te at 2.51 Å, 1 Rb at 3.41 Å and 3 Cs (1 at 3.53, 1 at 3.65 and 1 at 3.74 Å)"}, "lowest_mixture_of_other_formulas": [{"formula": "Rb2TeSe4", "space_group": "C2/m", "share_of_atoms": 0.583, "formation_energy_eV_per_atom": -0.749, "structure_is_from": "the Materials Project"}, {"formula": "Cs2TeSe2", "space_group": "Cmc2_1", "share_of_atoms": 0.417, "formation_energy_eV_per_atom": -1.042, "structure_is_by_analogy": true}], "energy_above_that_mixture_meV_per_atom": 51}, "notes_on_the_results": {"notes": ["DFT reaches this structure both by itself and after a learned potential has taken the relaxation's first steps. No distortion of lower symmetry was looked for, except any that an order of spins or orbitals brings, so the crystal may be unstable against one.", "No moments survive from a start with parallel spins.", "The band gap is indirect, from the zone-boundary point k = (0, 0, 0.5) to the zone-boundary point k = (1, 0, −0.5). The least direct gap lies at the zone-boundary point k = (1, 0, 0). Here k is in the reciprocal axes of the conventional cell."], "on_the_method": {"known_error": "On compounds with a large volume per atom in our tests, it missed measured formation enthalpies by 0.06 eV per atom and volumes by 1.7% on average. Its competing phases and elements may have used any of our builds. Put on one zero, their energies agreed within 0.13 meV per atom in nine of ten, but about one magnetic run in fifty ended in another state."}}, "run_times": {"relaxation_and_ground_state": ["The learned potential PET-MAD, first guess at the structure, which DFT may not use (12 atoms): 10 s on 4 vCPUs (Intel Xeon).", "r²SCAN+rVV10 single point, 3 runs (12 atoms): from 15 s (16 k-points) to 42 s (24 k-points, spin-polarised) on 4 vCPUs (Intel Xeon), summing to 86 s.", "r²SCAN+rVV10 relaxation, 3 runs (12 atoms): from 13 s (96 k-points, 2 steps) to 25 s (16 k-points, 7 steps) on 16 vCPUs (Intel Xeon), summing to 62 s.", "r²SCAN+rVV10 single point with band energies, 2 runs (12 atoms, 30 k-points): 10 s (bands at 16 k-points) and 17 s (bands at 53 k-points) on 16 vCPUs (Intel Xeon).", "r²SCAN+rVV10+SOC single point with band energies (12 atoms, 16 k-points, bands at 9 k-points): 18 s on 16 vCPUs (Intel Xeon).", "Together these used 35 vCPU-minutes."]}}